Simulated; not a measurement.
{"formula": "Cs2SO4", "space_group": "Pnma", "property": "the electronic and static permittivities, Born charges and optical vibrations at Γ", "method": {"name": "the dielectric response, starting from the crystal as relaxed in PBEsol", "program": "our DFT code", "run_in": "PBEsol", "as_run": ["Our DFT code calculated the response to a field and the vibrations at Γ by perturbation theory in PBEsol, for the relaxed crystal."], "by_quantity": ["birefringence: PBEsol, of the electrons alone, at long wavelengths; in size", "refractive index: PBEsol, of the electrons alone, at long wavelengths"], "in_general": "Perturbation theory gives the electronic permittivity and, except in most magnets, the Born charges. Where it can't take the ground state's functional, another stands in. Harmonic vibrations give the ions' part. Against measurements, r²SCAN's electronic permittivity was typically 5% off (HSE06's 2%), at worst 31% high or 66% low, and the top frequency 3%. Across 120 crystals, r²SCAN's static permittivity was typically 4% off below 20, and 21% above. Our DFT code gives the electrons' response and force constants. A repeat uses VASP. Our own scripts take slopes where runs give only forces or Berry phases, impose symmetry and sum rules, find the modes, and apply Gonze and Lee's formulas."}, "notes": ["Our DFT code calculated the response to a field and the vibrations at Γ by perturbation theory in PBEsol, for the relaxed crystal."], "values": {"electronic_permittivity": 2.63, "static_permittivity": 7.7, "refractive_index": 1.622, "birefringence": 0.008, "lowest_optical_vibration_at_Γ_in_cm⁻¹": 36, "highest_vibration_at_Γ_without_the_longitudinal_shift_in_cm⁻¹": 1111, "highest_vibration_at_Γ_with_the_longitudinal_shift_in_cm⁻¹": 1128}, "structure": {"cell": {"a": 8.233, "b": 6.198, "c": 10.879}, "sites": [["Cs", "4c", 0.0119, 0.25, 0.197], ["Cs", "4c", 0.3287, 0.25, 0.9084], ["S", "4c", 0.2594, 0.25, 0.5824], ["O", "4c", 0.2028, 0.25, 0.4515], ["O", "4c", 0.4402, 0.25, 0.5879], ["O", "8d", 0.1948, 0.053, 0.6452]], "relaxed_in": "PBEsol", "starting_structure": "a measured one from the Crystallography Open Database"}, "notes_on_the_results": {"notes": ["Electronic permittivity ε∞, with the ions held: 2.62 along a, 2.64 along b and 2.63 along c, with a mean of 2.63. Well below the gap and above the vibrations, the mean gives a refractive index of 1.622, and the birefringence is 0.008.", "Born charges in e, as means over directions: Cs1 +1.43, Cs2 +1.38, S +3.26, O1 −1.54 (principal values −2.32, −1.17 and −1.12), O2 −1.47 (principal values −2.26, −1.10 and −1.04), O3 −1.53 (principal values −2.36, −1.15 and −1.09).", "Static permittivity, with the ions free and the cell held: 7.43 along a, 8.21 along b and 7.59 along c, with a mean of 7.74. Of the 5.11 that the ions add to the mean, 1.19 comes from the vibration at 101 cm⁻¹ (kinetic energy 52% O, 27% Cs and 21% S), 1.13 from that at 92 cm⁻¹ (59% O, 25% Cs and 16% S) and 0.86 from that at 80 cm⁻¹ (70% O, 20% Cs and 10% S). The lowest vibration that adds 0.1 or more is at 54 cm⁻¹ (97% Cs), and adds 0.14. The polar vibrations' mean frequency, weighted by what each adds and taken over inverse squares, is 92 cm⁻¹.", "Optical vibrations at Γ, without the longitudinal shift, run from 36 to 1111 cm⁻¹, and number 81. The lowest one's kinetic energy is 79% Cs and 17% O, and the highest one's 54% O and 46% S. With the field that a long polar wave brings, the highest frequency in any direction is 1128 cm⁻¹."]}, "run_times": {"this_calculation": ["Our DFT code, PBEsol DFPT Γ-point phonons, permittivity and Born charges with their ground state (28 atoms, 24 k-points, 24-point k-mesh for the density and further k-points of its own for the field's response): 58 s on 16 vCPUs (Intel Xeon)."]}}